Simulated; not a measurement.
{"formula": "FeRhSe2", "space_group": "P-4m2", "property": "altermagnetism and spin splitting", "method": {"name": "r²SCAN+rVV10", "program": "dft", "known_error": "Its classing of a given order agreed with a second analysis for all 137 antiferromagnets in our tests, so it is as sure as the calculated order and structure."}, "notes": ["In the calculated order, spins are opposed in half of the Fe–Fe pairs at 3.75 Å and in all at 5.31 Å. The real crystal's pattern can be another.", "The remaining notes are on the crystal's structure and ground state.", "Without a U, r²SCAN+rVV10 can turn an insulating sulfide or selenide with moments into a metal, as r²SCAN did GaV₄S₈ in our tests, though most such metals had no gap in HSE06 either.", "r²SCAN+rVV10 can give a metal moments that are too large, or that the real one lacks, and can choose the wrong order."], "caution": "The crystal's structure or ground state is in some doubt; see the notes after the results.", "values": {"is_altermagnet": false, "largest_spin_moment_within_a_sphere_μB": 3.05}, "structure": {"cell": {"a": 3.754, "c": 5.677}, "sites": [["Fe", "1a", 0, 0, 0], ["Rh", "1b", 0.5, 0.5, 0], ["Se", "2g", 0, 0.5, 0.2775]], "relaxed_in": "r²SCAN+rVV10", "starting_structure": "a calculated one from the Alexandria database"}, "ground_state": {"method": "r²SCAN+rVV10", "program": "dft", "energy_above_hull_meV_per_atom": 142, "magnetic_order": "antiferromagnetic"}, "notes_on_the_results": {"notes": ["It isn't an altermagnet, since a translation takes one spin's atoms to the other's, which makes the two spins' bands the same at every k-point. None of the orders that were searched is one.", "The remaining notes are on the crystal's structure and ground state.", "In its magnetic order, a distortion strains the crystal by up to 0.3% and shifts atoms by up to 0.05 Å, which is averaged out in the structure that is given."]}}